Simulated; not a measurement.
{"step": "CH3CHCH* → CH3CCH* + H*", "face": "RhAl(110)", "about": "Part of a network of reactions for the thermal atomic layer deposition of RhAl on itself. The slab was cut from the crystal at rev-vdW-DF2's lattice (a = 2.990 Å), and is 6.4 Å thick, with its lowest 50% of atoms held and Al and Rh outermost. In rev-vdW-DF2 it had the lowest surface energy of 8 endings of 5 low-index faces that aren't polar, each in its smallest cell, at chemical potentials midway between those of the film's equilibria with its two neighbouring solids. In rev-vdW-DF2's tests of this slab with Cl, CO and an adatom, a finer k-mesh than the energies' moved an energy of adsorption by up to 0.04 eV (2.3%), a wider cell (where the site was the same) by 0.009 eV (0.5%), and more held layers by 0.06 eV (3.7%), where the percentages are of those energies' mean size.", "method": "Plane-wave PAW DFT in our DFT code. rev-vdW-DF2 made the structures and vibrations, from starts that learned potentials proposed, and r²SCAN+rVV10, optB88-vdW and RPBE are single points on those structures. optB88-vdW is close kin to rev-vdW-DF2, so their agreement shows little, and RPBE has no dispersion, so it binds large fragments too weakly. A star marks what is adsorbed. Each fragment is alone in its cell on a clean face, where a film that grows is crowded and rough. Energies are electronic, with no zero-point energy unless they say so. The slab is Al32Rh32, with its lowest 32 atoms held, in a cell of 1.01 nm² by 25 Å, with a dipole correction. Its k-mesh is 2×2 shifted for structures and 3×3 for energies, which are extrapolated from a Gaussian smearing of 0.2 eV. Each energy had a search for lower electronic states. rev-vdW-DF2's also tested for a magnet, and the other methods have spin only where it found one. Wavenumbers are with the slab held still, so by the reduced mass the stretch of a bond to one of its atoms is too low, by up to about half where that atom is much the lighter. Reactants and products are each at their lowest found, and apart, from runs that aren't among those timed here. Atoms count as bonded within 1.22 times the sum of their covalent radii plus 0.1 Å, and hollows of different stacking aren't told apart.", "search": "The learned potential PET-MAD began 18 scans and 40 guesses with the bonds half made, and refined the lowest, which it also tried at 24 other places. Another learned potential climbed from 32 copies of the lowest tops. DFT tried 3 of the lowest paths, and a lower one may exist. Moves between sites and conformers are taken to be faster than the step. One calculator jumped between all these structures, which is the likely cause of any warning on its trajectory's energy.", "known_errors": ["Against 15 barriers of small molecules on Ru, Rh, Ir and NiAl, derived from measurements (three are those of functionals that match molecular beams, one of them RPBE), the mean absolute error was 0.41 eV (46% of the mean size) in rev-vdW-DF2, 0.50 (55%) in r²SCAN+rVV10, 0.35 (39%) in optB88-vdW and 0.16 (18%) in RPBE. On average rev-vdW-DF2 put the 7 from the gas 0.56 eV (77%) too low, the 5 splittings on the surface 0.29 eV (31%) too low and the 3 recombinations 0.28 eV (22%) too high. In rev-vdW-DF2, 29 differences between them of over 0.2 eV (0.87 on average) were 58% off, and 86% had the right sign. So rev-vdW-DF2 missed our pass mark (0.2 eV and 25%, with differences under 50% off and 85% right in sign). RPBE met it. Trends between faces are barely tested. No measured case had a halogen, a precursor or a large ligand, or was on Mo or a silicide.", "A random 162 steps were searched again on PET-MAD alone, about three times as hard and from another seed. In rev-vdW-DF2 its top was over 0.1 eV lower (about 14% of a typical barrier) in 24, and that much higher in 11. Only 10 of the lower ones were converged saddles that lead to the products, and those were at most 0.5 eV lower.", "As a test of the program alone, VASP made r²SCAN+rVV10 single points on the same structures for 1099 steps of smaller fragments without spin. Its barriers differed from our DFT code's by a mean 0.004 eV (0.6% of their mean size), and by at most 0.03."], "outcome": "The top is a saddle that was converged on DFT's forces, with a negative curvature along its mode. DFT relaxations from its two sides gave the structures before and after it. Those could stop at 0.05 eV/Å, so either may be a shelf and no true minimum.", "top_above_the_reactants_eV": {"rev-vdW-DF2": 0.65, "r²SCAN+rVV10": 0.66, "optB88-vdW": 0.7, "RPBE": 0.75, "range": "0.10 eV, 14% of their mean size (0.05 eV without RPBE)"}, "reaction_energy_eV": {"rev-vdW-DF2": -0.43, "r²SCAN+rVV10": -0.56, "optB88-vdW": -0.38, "RPBE": -0.3, "range": "0.26 eV, 62% of their mean size (0.18 eV without RPBE)", "signs": "agree"}, "rates": {"about": "By transition-state theory, at kT/h over the highest in free energy of the top and the two sides, with no tunnelling, diffusion or count of equivalent paths. Where two fragments meet, a constant is per site, and is to be multiplied by both coverages. The adsorbate's atoms vibrate harmonically on a rigid slab, with imaginary modes and those under 50 cm⁻¹ raised to that, which understates the entropy of what is loosely bound.", "°C": [200, 300, 400], "forward": {"rev-vdW-DF2_zero_point_change_to_the_top_eV": -0.14, "rev-vdW-DF2_prefactor_over_the_top_at_300_°C_per_s": "7.8e+12", "log10_rate_constant_per_s": {"rev-vdW-DF2": [7.4, 8.4, 9.1], "r²SCAN+rVV10": [7.3, 8.3, 9.1], "optB88-vdW": [6.9, 8.0, 8.8], "RPBE": [6.4, 7.6, 8.4], "range": [1.0, 0.8, 0.7], "range_without_RPBE": [0.5, 0.4, 0.3]}}, "backward": {"rev-vdW-DF2_zero_point_change_to_the_top_eV": 0.0, "rev-vdW-DF2_prefactor_over_the_top_at_300_°C_per_s": "9.8e+12", "log10_rate_constant_per_s": {"rev-vdW-DF2": [1.3, 3.4, 4.9], "r²SCAN+rVV10": [-0.1, 2.2, 3.8], "optB88-vdW": [1.4, 3.5, 4.9], "RPBE": [1.8, 3.8, 5.2], "range": [1.9, 1.6, 1.4], "range_without_RPBE": [1.5, 1.3, 1.1]}}}, "in_rev-vdW-DF2": {"apart": {"CH3CHCH*": "C to 1 Al and 2 Rh; C to 1 Rh", "CH3CCH*": "C to 2 Al and 1 Rh (×2)", "H*": "H to 1 Al and 2 Rh"}, "along_the_path": {"before": {"eV_against_the_top_on_the_structures_mesh": -0.31, "parting_C3–H4_Å": 1.11, "bonded": "C to 1 Al and 1 Rh"}, "top": {"eV_against_the_top_on_the_structures_mesh": 0.0, "parting_C3–H4_Å": 1.55, "bonded": "C to 1 Al and 1 Rh (×2); H to 1 Rh"}, "after": {"eV_against_the_top_on_the_structures_mesh": -0.57, "parting_C3–H4_Å": 2.79, "bonded": "C to 1 Al and 1 Rh (×2); H to 1 Al and 2 Rh"}}, "at_the_top": {"bonds_to_the_slab_Å": {"C1–Rh(s)": [2.09], "C1–Al(s)": [2.26], "C3–Rh(s)": [2.17], "C3–Al(s)": [2.37], "H4–Rh(s)": [1.63]}, "own_bonds_Å": {"C1–H2": 1.1, "C1–C3": 1.37, "C3–C5": 1.5, "C5–H6": 1.11, "C5–H7": 1.1, "C5–H8": 1.1}, "bader_charge_e": -0.63, "bader_charges_e": {"C1": -0.41, "H2": 0.04, "C3": -0.31, "H4": -0.03, "C5": 0.03, "H6": 0.01, "H7": 0.01, "H8": 0.02}, "work_function_eV": {"clean": 5.05, "with_it": 4.52}, "d_band_centre_of_the_bonded_atoms_when_clean_eV": -1.61, "largest_move_of_a_slab_atom_Å": 0.15, "wavenumbers_cm-1": "782i 103 122 163 237 261 368 429 573 620 764 932 995 1012 1104 1348 1399 1409 1453 1850 2896 2966 2976 3005", "structure_Å": "C1 0.00 0.00 1.67; H2 -0.04 -0.73 2.49; C3 0.76 1.13 1.80; H4 0.04 2.45 1.46; C5 1.64 1.47 2.97; H6 2.71 1.42 2.69; H7 1.47 0.76 3.80; H8 1.45 2.50 3.33; Al(s) 1.56 -0.25 0.05; Rh(s) -1.10 -0.12 -0.10; Rh(s) 0.60 2.23 -0.05"}}, "run_times": ["a search for a fragment's poses with the learned potential PET-MAD (72 atoms): 409 s on 16 vCPUs (Intel Xeon).", "a search for a step's saddles with the learned potential PET-MAD (72 atoms): 553 s on 16 vCPUs (Intel Xeon).", "rev-vdW-DF2 search for a saddle and its ends in our DFT code, with the learned potential PET-MAD choosing the steps (72 atoms): 463 s on 16 vCPUs (AMD EPYC).", "rev-vdW-DF2 relaxation of a slab in our DFT code (64 atoms): 21 s on 16 vCPUs (AMD EPYC).", "rev-vdW-DF2 single point on a slab in our DFT code, with a search for lower electronic states, 3 runs (64 to 72 atoms): 12 to 575 s each on 16 vCPUs (AMD EPYC, Intel Xeon).", "r²SCAN+rVV10 single point on a slab in our DFT code, with a search for lower electronic states, 2 runs (64 to 72 atoms): 72 to 163 s each on 16 vCPUs (AMD EPYC, Intel Xeon).", "optB88-vdW single point on a slab in our DFT code, with a search for lower electronic states, 2 runs (64 to 72 atoms): 21 to 60 s each on 16 vCPUs (AMD EPYC).", "RPBE single point on a slab in our DFT code, with a search for lower electronic states, 2 runs (64 to 72 atoms): 18 to 55 s each on 16 vCPUs (AMD EPYC, Intel Xeon).", "searches for saddles and their ends with a learned potential, and not DFT (72 atoms): 27 s on one shared H100.", "rev-vdW-DF2 force constants of an adsorbate by finite differences in our DFT code, 2 runs (72 atoms): 219 to 251 s each on 16 vCPUs (AMD EPYC)."]}